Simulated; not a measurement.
{"formula": "La6SiSe3S2", "space_group": "C2/m", "property": "surface energy and work function", "of": {"face": "(0 0 1)", "termination": "half a plane of Se, with La at 0.62 Å, S at 1.37 Å, La at 2.13 Å, Se at 2.75 Å and La at 3.41 Å beneath it as cut"}, "method": {"name": "r²SCAN+rVV10 on a slab", "program": "dft", "known_error": "In our r²SCAN tests, work functions were 0.2 eV too low on average and up to 0.7 (37 faces of 16 crystals), and five elements' mean surface energies within 21% of measurement; compounds' are untested."}, "notes": ["The surface stress is rough: in our test on one face of a metal, it went from 0.8 to 1.9 N/m with the mesh and the thickness.", "The cut leaves half of one plane on each side, and a face that ends in a whole plane can have very different values.", "The slab is bare and stoichiometric. A learned potential (PET-OMat) chose its cut and starting positions, from which r²SCAN+rVV10 relaxed it. A reconstruction may have been missed, and no other thickness was tried."], "values": {"surface_energy_J_per_m2": 1.28, "work_function_eV": 3.16, "tensile_surface_stress_averaged_over_directions_N_per_m": 0.3, "outer_atoms_move_out_from_slab_middle_A": {"Se": 0.04}}, "structure": {"cell": {"a": 18.692, "b": 4.268, "c": 8.563, "beta": 104.11}, "sites": [["La", "4i", 0.1633, 0, 0.0901], ["La", "4i", 0.1697, 0, 0.5742], ["La", "4i", 0.4968, 0, 0.7561], ["Si", "2a", 0, 0, 0], ["Se", "2c", 0, 0, 0.5], ["Se", "4i", 0.3333, 0, 0.1693], ["S", "4i", 0.332, 0, 0.6654]], "relaxed_in": "r²SCAN+rVV10", "starting_structure": "a calculated one from the Alexandria database", "slab": {"atoms": 48, "thickness_A": 16.6, "surface_cell": {"a": 4.27, "b": 18.69, "gamma": 90.0}}}, "ground_state": {"method": "r²SCAN+rVV10", "program": "dft", "energy_above_hull_meV_per_atom": 18, "magnetic_order": "none"}, "notes_on_the_results": {"notes": ["The cut breaks 10.0 La–S (2.96 Å) and 7.5 La–Se (3.07 to 3.08 Å) bonds per nm², for the two new faces together.", "Another cut of this face gives 1.19 J/m², as the mean of its two sides.", "Another cut of this face gives 1.2 J/m², as the mean of its two sides."]}, "run_times": {"this_property": ["The learned potential PET-OMat, first guess at the structure, which DFT may not use (12 atoms): 12 s on 4 vCPUs (AMD EPYC).", "The learned potential PET-OMat, screening and relaxations of candidate slabs, 3 runs (at most 112 atoms): from 31 s (1 face) to 3.2 min (17 faces) on 16 vCPUs, summing to 4.7 min.", "r²SCAN+rVV10 relaxation in a fixed cell, 5 runs (cell with vacuum): from 25 s (24 atoms, 45 k-points, 5 steps) to 4.2 min (48 atoms, 18 k-points, 5 steps) on 16 vCPUs, summing to 8.4 min.", "r²SCAN+rVV10 single point, 9 runs: from 24 s (24 atoms, 91 k-points, cell with vacuum) to 4.0 min (48 atoms, 39 k-points, cell with vacuum) on 16 vCPUs, summing to 15 min.", "Together these used 7.5 vCPU-hours.", "These runs were for 5 cuts of its faces together."]}}